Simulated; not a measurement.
{"formula": "SrTiO3", "space_group": "R-3", "property": "lattice thermal conductivity", "of": {"temperature_K": 300}, "method": {"name": "harmonic phonons by finite displacements in r²SCAN", "program": "Our DFT code for the forces and phonopy 4.13 for the interpolation, with our own scripts for the force constants and sums", "known_error": "In our tests of r²SCAN, 11 of 136 crystals with a measured structure had an imaginary mode, and in 7 crystals whose lowest mode was at 20i to 73i cm⁻¹, VASP's lay within 9 cm⁻¹ of it."}, "notes": ["Wavevectors q are in the reciprocal axes of the conventional cell.", "The remaining notes are on the crystal's structure and ground state.", "In a wide-gap oxide of Ti, V, Nb, Ta, Mo or W, the gap in r²SCAN is typically 0 to 15% below the measured edge of absorption, by our tests."], "caution": "Some of these results are doubtful; see the notes after them.", "values": {"conductivity_W_per_m_K": null}, "structure": {"cell": {"a": 5.378, "c": 15.838}, "sites": [["Sr", "6c", 0, 0, 0.131], ["Ti", "6c", 0, 0, 0.3468], ["O", "18f", 0.007, 0.4199, 0.9276]], "relaxed_in": "r²SCAN", "starting_structure": "a calculated one from the Open Quantum Materials Database"}, "ground_state": {"method": "r²SCAN", "program": "our DFT code", "energy_above_hull_meV_per_atom": 126, "magnetic_order": "none"}, "notes_on_the_results": {"notes": ["No conductivity was calculated, since the Boltzmann equation needs every phonon to be real.", "There are imaginary modes at 1 of the 4 wavevectors that were calculated. The lowest calculated mode is 48i cm⁻¹ at q = (1/2, 0, 1/2). It has 57% of its kinetic energy on Sr and 34% on O, and moves the atoms mostly perpendicular to c. O moves furthest. So the crystal would distort at 0 K, unless zero-point motion prevents it. Heat can make such a structure stable, which harmonic phonons can't show.", "The remaining notes are on the crystal's structure and ground state.", "The crystal lies 126 meV per atom above another structure of this formula, one from the Materials Project in space group I4/mcm."]}, "run_times": {"this_property": ["Our DFT code, r²SCAN single point, 11 runs (10 atoms, 128 k-points): 8 to 21 s each on 4 vCPUs (Intel Xeon), summing to 3.3 min.", "Our DFT code, r²SCAN single point, 37 runs (20 atoms, 64 k-points): 8 to 18 s each on 16 vCPUs, summing to 6.5 min.", "Our DFT code, r²SCAN DFPT permittivity and Born charges with their ground state (10 atoms, 81 k-points, further k-points of its own for the field's response): 9 s on 16 vCPUs (AMD EPYC).", "phonopy, phonon spectrum and thermal properties from given force constants (10 atoms): 5 s on 4 vCPUs (Intel Xeon).", "phonopy, phonon density of states from given force constants (10 atoms): 3 s on 4 vCPUs (Intel Xeon).", "Together these used 2.0 vCPU-hours."]}}